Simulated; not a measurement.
{"formula": "SrIrIn6", "space_group": "Pmma", "property": "Seebeck coefficient against doping and temperature", "of": {"carriers": "holes"}, "method": {"name": "Boltzmann equation at a constant relaxation time, on r²SCAN's bands with spin–orbit coupling", "program": "The DFT code and BoltzTraP2 26.3.1", "known_error": "In our tests on six undoped semimetals at 300 K, it had the wrong sign in four, and missed the measured coefficients by 9 to 177 μV/K. In later tests with the DFT code on ScAs and WSi₂, whose bands overlap by over 1 eV, it had the right signs, and missed their small coefficients by up to 7 μV/K. Our only test on a doped crystal whose bands overlap by over 0.1 eV in r²SCAN was Cu₃SbSe₄, which is really a semiconductor, and there it missed measured coefficients by up to 340 μV/K."}, "notes": ["Each mass is that of one parabolic band with as many holes and the same conductivity or Seebeck coefficient. Those are of the holes alone, and count the undoped crystal's own among them.", "The values without an axis are for grains of all orientations side by side.", "While one sign of carrier conducts, the coefficient depends on how the relaxation time changes with energy, and not on its length. The second set of values has scattering in proportion to the density of states, which in doped crystals missed measurements by more, nearly always falling short, and sometimes had the wrong sign. Among undoped semimetals it had the measured sign in CoSi, NbP, NbAs, TaAs and ScAs, but on r²SCAN's bands not in Fe₂VAl.", "Doping only moves the Fermi level in the static crystal's bands, which is crude at 10²¹ per cm³. Phonon drag and polarons are left out, and whether the crystal can be so doped or so heated isn't calculated."], "caution": "Some of these results are doubtful; see the notes after them.", "structure": {"cell": {"a": 8.554, "b": 4.376, "c": 10.613}, "sites": [["Sr", "2e", 0.25, 0, 0.2937], ["Ir", "2e", 0.25, 0, 0.8579], ["In", "2a", 0, 0, 0], ["In", "2d", 0, 0.5, 0.5], ["In", "2e", 0.25, 0, 0.6021], ["In", "2f", 0.25, 0.5, 0.0428], ["In", "4j", 0.0612, 0.5, 0.7802]], "relaxed_in": "r²SCAN", "starting_structure": "a calculated one from the Open Quantum Materials Database"}, "values": {"seebeck_coefficient_microvolt_per_K": null}, "ground_state": {"method": "r²SCAN", "program": "dft", "energy_above_hull_meV_per_atom": 0, "magnetic_order": "none"}, "notes_on_the_results": {"notes": ["The interpolation misses further points by about 16 meV, which is more than our check allows. So the figures are only a guide, and aren't counted as this crystal's values.", "The undoped crystal's own electrons and holes change the coefficient by 10 μV/K or more up to 10²¹ per cm³ at 300 K, up to 10²¹ at 600 K and up to 10²¹ at 900 K, and the second set's often at heavier doping and lower temperature too. Those values hang on the overlap, and on giving electrons and holes the same relaxation time.", "The bands have an overlap of 2.62 eV, against an overlap of 2.52 eV without spin–orbit coupling. A narrow gap or an overlap can change much with the method, and these results with it.", "Within 0.3 eV of their top, the valence bands have maxima at a point near k = (0.08, 0, 0.5) (2 valleys). Here k is in the reciprocal axes of the conventional cell. Valleys with a barrier of under 15 meV between them count as one.", "BoltzTraP2 interpolated the bands from 677 k-points that symmetry leaves distinct, and misses further points in and around the overlap by about 16 meV.", "If the real crystal has a gap, even HSE06 may leave it too narrow or closed, since the structure was relaxed without one, which can move the bonds that set it.", "The undoped values hang on the overlap, and the coefficient above all on the assumption that electrons and holes have the same relaxation time.", "The highest power factor is sought among the dopings of 10¹⁷ to 10²¹ per cm³ that give the coefficient the carriers' own sign, and leave the Fermi level within 0.5 eV of the overlap. At 300, 600 and 900 K it is still rising at one of those limits. At 300, 600 and 900 K its coefficient is under 100 μV/K in size, so the carriers' own conduction of heat would leave a poor thermoelectric."]}, "run_times": {"this_property": ["r²SCAN+SOC single point with band energies, 6 runs (16 atoms, 144 k-points): from 50 s (bands at 28 k-points) to 2.4 min (bands at 162 k-points) on 16 vCPUs (AMD EPYC), summing to 11 min.", "BoltzTraP2, band interpolation and Boltzmann transport (16 atoms, 23 bands, 677 irreducible k-points): 15 s on 4 vCPUs (AMD EPYC).", "BoltzTraP2, band interpolation and search for valleys (16 atoms, 23 bands, 677 irreducible k-points): 9 s on 4 vCPUs (AMD EPYC).", "Together these used 3.0 vCPU-hours."]}}